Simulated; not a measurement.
{"formula": "CeFe4P12", "space_group": "Im-3", "property": "the elastic constants, and the bulk, shear and Young's moduli", "method": {"name": "small strains, starting from the crystal as relaxed in revPBE+D3", "program": "our DFT code", "run_in": "revPBE+D3", "as_run": ["Our DFT code strained the relaxed crystal, in revPBE+D3."], "in_general": "The cell is strained slightly along each independent direction, its atoms are relaxed, and the elastic constants are read from the stresses, in the ground state's own method and magnetic order. The moduli are Hill's means for a dense polycrystal at 0 K. They say how a perfect crystal gives at first, and nothing of when it yields or breaks. Our DFT code, VASP or ABINIT gives the forces and stresses, and our own scripts fit the constants to them. Outside our DFT code they also relax the atoms, and they correct VASP's stress for its cutoff."}, "notes": ["Our DFT code strained the relaxed crystal, in revPBE+D3."], "structure": {"cell": {"a": 7.645}, "sites": [["Ce", "2a", 0, 0, 0], ["Fe", "8c", 0.25, 0.25, 0.25], ["P", "24g", 0, 0.1519, 0.3516]], "relaxed_in": "revPBE+D3", "starting_structure": "a calculated one from the Materials Project"}, "values": {"bulk_modulus_in_GPa": 184, "shear_modulus_in_GPa": 149, "Young's_modulus_in_GPa": 351}, "notes_on_the_results": {"notes": ["Elastic constants in GPa (atoms relaxed under strains of about 1%): C₁₁ = 402, C₁₂ = 74.7, C₄₄ = 140.", "A polycrystal, by Hill's mean: bulk modulus 184 GPa, shear modulus 149 GPa, Young's modulus 351 GPa, Poisson's ratio 0.18."]}, "run_times": {"this_calculation": ["Our DFT code, revPBE+D3 relaxation in a fixed cell for the elastic constants, 2 runs (17 atoms, 10×10×10 k-mesh, 4 steps): 63 to 65 s each on 16 vCPUs (AMD EPYC)."]}}